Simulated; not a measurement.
{"material": "amorphous Sb₂₃Ge₁₄Se₆₃", "nominal_atomic_percent": {"Ge": 14.0, "Sb": 23.0, "Se": 63.0}, "how_its_cells_were_made": "A learned potential (a NEP) cooled 6 melts of about 100 atoms (starting temperature 1200 K) at 0.7 K/ps, under 0.3 GPa, and another, PET-MAD, annealed them. VASP, in r²SCAN+rVV10 without spin, then relaxed each glass's atoms and volume at 0 K. The melts were cooled under a load, which was chosen to bring six trial glasses near their measured densities. So fast a quench leaves more disorder than a real glass has, and the composition may really crystallise or unmix.", "cell": "Number 3 of 6. One cell's values scatter about the glass's.", "atoms_in_the_cell": {"Ge": 14, "Sb": 22, "Se": 61}, "structure": {"method": "A learned potential's quench, last relaxed in r²SCAN+rVV10 by our DFT code.", "cubic_cell_side_angstrom": 14.425, "positions_angstrom": {"Ge": [[14.24, 1.96, 2.41], [4.57, 7.89, 1.53], [1.13, 0.02, 12.36], [2.09, 7.04, 9.03], [6.08, 13.62, 11.03], [9.36, 4.15, 9.9], [11.76, 12.66, 6.88], [6.31, 4.92, 2.47], [6.23, 8.61, 6.57], [10.34, 7.0, 12.36], [12.4, 9.02, 2.96], [13.78, 8.47, 9.69], [2.11, 1.87, 9.35], [1.02, 12.52, 6.64]], "Sb": [[12.56, 5.38, 8.32], [7.81, 11.85, 7.01], [8.03, 13.99, 13.97], [6.85, 2.01, 4.64], [11.64, 14.32, 0.27], [8.51, 7.31, 8.71], [10.9, 10.75, 0.13], [3.88, 11.18, 5.41], [0.16, 3.17, 12.96], [4.36, 4.62, 8.66], [8.11, 0.72, 8.26], [4.13, 11.24, 0.1], [14.38, 7.39, 5.15], [2.12, 14.19, 3.43], [2.69, 6.83, 13.42], [6.84, 10.42, 11.97], [1.31, 10.37, 11.85], [8.0, 3.98, 14.15], [10.77, 0.23, 4.39], [6.1, 13.19, 2.92], [10.9, 6.33, 1.3], [0.89, 2.62, 6.26]], "Se": [[3.27, 1.91, 7.29], [5.62, 0.3, 9.03], [5.02, 8.01, 13.6], [13.76, 7.09, 2.59], [0.27, 0.09, 5.54], [7.44, 5.47, 10.34], [11.62, 12.56, 12.81], [13.4, 1.0, 12.06], [8.7, 6.63, 14.13], [9.65, 8.81, 11.15], [11.27, 0.58, 6.97], [6.8, 11.07, 0.15], [10.12, 8.49, 2.54], [1.25, 8.91, 14.0], [0.4, 6.54, 10.66], [3.11, 3.53, 10.7], [6.46, 7.27, 2.79], [9.97, 12.7, 1.62], [4.64, 11.73, 11.3], [12.97, 5.3, 5.73], [13.69, 12.02, 8.16], [4.22, 6.98, 9.99], [1.34, 11.09, 4.74], [2.08, 2.38, 3.1], [9.11, 1.88, 10.41], [4.92, 0.24, 4.77], [2.18, 1.69, 13.67], [10.19, 11.24, 7.94], [13.39, 3.49, 0.8], [5.98, 0.75, 12.79], [8.55, 4.09, 2.29], [2.28, 5.48, 7.27], [7.39, 10.1, 5.12], [7.42, 0.72, 1.84], [13.15, 10.67, 1.47], [7.05, 6.44, 6.58], [0.02, 14.1, 1.82], [6.82, 9.34, 8.8], [14.29, 2.28, 8.68], [7.17, 2.81, 7.09], [12.26, 7.37, 13.72], [10.15, 4.56, 7.68], [5.49, 4.26, 0.34], [3.91, 8.68, 6.12], [13.21, 10.11, 11.26], [4.03, 13.6, 1.2], [11.98, 12.36, 4.55], [3.88, 9.97, 2.4], [1.18, 9.09, 8.26], [2.85, 6.27, 1.57], [12.73, 2.35, 4.14], [1.05, 12.36, 13.54], [2.27, 14.09, 10.32], [8.28, 13.6, 5.12], [11.92, 7.91, 8.4], [5.18, 4.02, 4.31], [3.11, 12.33, 7.67], [8.18, 12.47, 11.02], [9.88, 1.51, 13.72], [11.05, 4.89, 11.45], [12.58, 9.28, 5.3]]}}, "density": {"method": "The volume that VASP's r²SCAN+rVV10 gave after the learned potential's quench.", "known_error": "It was about 4% under the measured density in 32 chalcogenide glasses and films.", "g_per_cm3": 4.71}, "thermal_conductivity": {"method": "Calculated by the harmonic theory of Allen and Feldman, in r²SCAN+rVV10 without spin, by our plane-wave PAW DFT code. That relaxed the cell's atoms again at its volume, to 0.003 eV/Å, and found its force constants by perturbation theory, at 300 eV and Γ. They were interpolated to 4×4×4 wavevectors, with the long-ranged forces of the Born charges. A mode's diffusivity sums its couplings to the others by the heat flux, and we gave that sum's delta function a Gaussian's standard deviation of 0.38 meV, which is four spacings of the lower half of the modes. The modes have Bose–Einstein statistics, and the structure is frozen at every temperature. Anharmonicity, the long free paths of sound waves, any electrons' heat and a film's interfaces are left out.", "known_error": "It usually reads low, and it failed its check on changes. For about 35 chalcogenide glasses and films at room temperature, it gave a median of about 0.75 of the measured value, and 0.6 to 1.15 for eight in ten. Most bulk selenides read about 0.7, as did Ge₂Sb₂Te₅, the best-measured film, while one laboratory's films and two Te-rich glasses mostly read high. It followed the changes among bulk Ge–Ga–Se glasses, but among like tellurides it did worse than assuming none. Other temperatures are unchecked, and many such glasses soften or crystallise below 600 K.", "at_300_k_w_per_m_k": 0.136, "along_x_y_and_z_at_300_k_w_per_m_k": [0.126, 0.143, 0.138], "by_temperature_w_per_m_k": {"100 K": 0.121, "150 K": 0.129, "200 K": 0.133, "250 K": 0.135, "300 K": 0.136, "400 K": 0.137, "500 K": 0.137, "600 K": 0.137}}, "dielectric_response": {"method": "Perturbation theory in r²SCAN+rVV10 by our DFT code, on one shifted k-point, with the ions' part from the harmonic modes at Γ. One soft mode can dominate that part in a cell.", "known_error": "These weren't checked against measurements, and defect levels in a quenched cell's gap can inflate them. In 99 chalcogenide cells the electronic constant was a median 6% above that of a method in VASP, and the static one 9%.", "electronic_dielectric_constant": 7.9, "static_dielectric_constant": 17.1, "mean_born_charges_e": {"Ge": 2.51, "Sb": 2.88, "Se": -1.62}}, "run_times": ["r²SCAN+rVV10 relaxation, perturbation theory with a field and Allen–Feldman sums in our DFT code (97 atoms): 1,034 s on 16 vCPUs (AMD EPYC)."]}